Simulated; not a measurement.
{"material": "amorphous Nb₀.₉Mg₀.₁O₂.₃₅ on GaN", "family": "amorphous insulators on GaN and silicon carbide", "design": {"channel": "GaN", "host": "Nb", "guest": "Mg", "share": 0.1, "nitrogen": 0}, "what": "one cell of amorphous Nb₀.₉Mg₀.₁O₂.₃₅", "formula": "Mg3Nb28O73", "method": "Quenched from the melt with the learned potential PET-MAD, which also gave the vibrations, and relaxed with its cell in r²SCAN (our DFT code). The gap with vibrations is from one snapshot, so its difference from the gap at rest is noisy. A gap is at Γ. It passes over one filled level for every 20 anions, and up to as many empty ones that are spread over fewer than ten atoms. Our DFT code is version 0.2.0, and VASP is version 6.6.1, in our patched build r10. PET-MAD gives forces in two ways, as the gradient of its energy and by a quicker direct prediction, which needn't agree with it. This cell was quenched with the gradient, and the glasses in the method's own check against measurements with the direct forces. The optical permittivity is from r²SCAN in VASP.", "check_against_measurements": {"summary": "Barriers for holes were compared with 18 photoemission values from three groups, mostly of simple oxides on GaN. A change of insulator within one group's values was 0.63 eV off, against 1.03 eV for predicting no change, but among the metal oxides alone it was hardly better than predicting no change. Barriers for electrons failed the same check (1.6 eV off, no better than no change), and oxynitrides, the interface's own dipole and the other properties are unchecked.", "properties": {"barrier for holes": {"bar": "missed, with an error in a change of 0.63 eV, where 0.5 was allowed and predicting no change gives 1.03", "least_change_taken_as_resolved": "0.65 eV"}}, "failed": {"barrier for electrons": "an error in a change of 1.63 eV, against a bar of 0.50 and 1.60 for predicting no change"}}, "known_limit": "Against 12 measured cases on GaN and SiC, ten of this method's conduction edges were within about 0.8 eV, as often high as low. MgO's was about 3 eV too low, and that of an oxide of Al and Ti 1.5 eV too high. So a change in the barrier for electrons between insulators was no better than predicting none.", "caveats": ["By our own rule, a cell is partly crystallised if its cations' strongest Bragg peak is over half a perfect crystal's. Glassy ones have 0.15 to 0.4 of it, and some lie between.", "The hybrid's gaps of these glasses can miss those of real films by about 2 eV either way. Silica's is 9.9 eV against a measured 8.9 (Afanas'ev and Stesmans, 2000), and MgO's barriers on GaN are 2.3 eV for holes and 0.1 for electrons, against a measured 1.2 and 2.8 (Supardan and colleagues, 2019)."], "quench_ps": 14.1, "partly_crystallised": false, "density_g_cm3": 3.631, "optical_permittivity_zz": 3.638, "gap_ev": {"r2scan": 3.558, "hse06": 4.597, "dielectric_dependent_pbe0": 5.591, "dielectric_dependent_pbe0_with_vibrations": 5.165}, "cations": {"Mg": {"anions_around": 4.667, "median_bond_angstrom": 2.007}, "Nb": {"anions_around": 5.286, "median_bond_angstrom": 1.949}}, "largest_force_left_ev_angstrom": 0.016, "structure_from_learned_potential": {"lattice_angstrom": [[12.061, 0.0, 0.0], [0.0, 12.061, 0.0], [0.0, 0.0, 12.061]], "sites_fractional": [["O", 0.1241, 0.3802, 0.9156], ["Nb", 0.7307, 0.1005, 0.1579], ["Nb", 0.9608, 0.895, 0.1924], ["Nb", 0.9347, 0.6681, 0.9741], ["O", 0.5537, 0.834, 0.9696], ["O", 0.8532, 0.407, 0.4531], ["O", 0.2774, 0.9039, 0.3966], ["Nb", 0.4661, 0.0129, 0.6984], ["Nb", 0.4373, 0.3505, 0.954], ["O", 0.6529, 0.13, 0.5031], ["O", 0.4757, 0.0178, 0.8723], ["O", 0.7128, 0.859, 0.8285], ["Nb", 0.9844, 0.4343, 0.5251], ["Nb", 0.8719, 0.4302, 0.8082], ["O", 0.9582, 0.4018, 0.6724], ["O", 0.5489, 0.3777, 0.8208], ["O", 0.3507, 0.3001, 0.8173], ["O", 0.3131, 0.0551, 0.737], ["Nb", 0.727, 0.2655, 0.4894], ["O", 0.8493, 0.1793, 0.4307], ["Nb", 0.5553, 0.0304, 0.4141], ["Mg", 0.465, 0.6842, 0.3474], ["O", 0.4956, 0.724, 0.5035], ["O", 0.5061, 0.3943, 0.5722], ["O", 0.4427, 0.1757, 0.6325], ["O", 0.6528, 0.8825, 0.4033], ["O", 0.9807, 0.5897, 0.5403], ["O", 0.3943, 0.9586, 0.0939], ["O", 0.0663, 0.0087, 0.5312], ["Nb", 0.6316, 0.9743, 0.8885], ["O", 0.5442, 0.5867, 0.6943], ["O", 0.0533, 0.2696, 0.5103], ["Nb", 0.9732, 0.1379, 0.5131], ["O", 0.7039, 0.3229, 0.6336], ["O", 0.469, 0.168, 0.4088], ["O", 0.0242, 0.5628, 0.0477], ["O", 0.0645, 0.6765, 0.3543], ["Nb", 0.102, 0.2244, 0.9127], ["O", 0.649, 0.3523, 0.3968], ["O", 0.8677, 0.187, 0.1988], ["O", 0.8982, 0.157, 0.647], ["O", 0.7468, 0.4979, 0.7431], ["Nb", 0.7101, 0.7677, 0.3219], ["O", 0.616, 0.034, 0.7335], ["O", 0.7012, 0.7656, 0.6331], ["O", 0.9795, 0.7919, 0.0798], ["Nb", 0.1993, 0.6566, 0.2716], ["O", 0.688, 0.2391, 0.0893], ["O", 0.2769, 0.2938, 0.5771], ["Mg", 0.3688, 0.0774, 0.9835], ["O", 0.4513, 0.7784, 0.2066], ["O", 0.2127, 0.6118, 0.922], ["Nb", 0.2853, 0.2097, 0.7154], ["O", 0.2263, 0.1534, 0.9522], ["O", 0.2228, 0.146, 0.4288], ["O", 0.0323, 0.0251, 0.1356], ["O", 0.483, 0.9785, 0.5393], ["O", 0.2051, 0.5459, 0.1677], ["O", 0.658, 0.0935, 0.2844], ["Nb", 0.5361, 0.8712, 0.112], ["O", 0.9511, 0.547, 0.8507], ["O", 0.9118, 0.2699, 0.8408], ["O", 0.0337, 0.2386, 0.0557], ["O", 0.0075, 0.0819, 0.8812], ["O", 0.4703, 0.8498, 0.7119], ["Nb", 0.8335, 0.8242, 0.7181], ["Nb", 0.55, 0.7347, 0.6391], ["Nb", 0.8834, 0.1165, 0.8063], ["Nb", 0.7005, 0.3929, 0.0716], ["O", 0.1241, 0.2809, 0.2636], ["O", 0.2295, 0.7917, 0.1986], ["Nb", 0.4241, 0.2796, 0.5062], ["O", 0.7593, 0.0776, 0.8964], ["O", 0.061, 0.8992, 0.315], ["Nb", 0.1901, 0.3044, 0.4001], ["O", 0.7481, 0.4577, 0.1964], ["Nb", 0.1565, 0.0043, 0.3982], ["O", 0.9145, 0.7543, 0.8255], ["O", 0.8025, 0.6438, 0.0188], ["O", 0.1357, 0.2156, 0.7477], ["Nb", 0.0182, 0.1697, 0.1947], ["O", 0.0257, 0.1059, 0.3479], ["O", 0.6726, 0.8143, 0.1804], ["Nb", 0.1724, 0.5061, 0.0076], ["O", 0.8716, 0.8059, 0.3123], ["O", 0.8269, 0.9729, 0.1669], ["O", 0.3154, 0.6325, 0.3592], ["O", 0.9136, 0.8011, 0.569], ["O", 0.3382, 0.3492, 0.3857], ["O", 0.6287, 0.0113, 0.0603], ["Nb", 0.6039, 0.4373, 0.6972], ["O", 0.4711, 0.971, 0.295], ["O", 0.7928, 0.411, 0.9502], ["O", 0.3195, 0.4211, 0.0162], ["Nb", 0.3238, 0.9169, 0.2382], ["Nb", 0.9377, 0.7095, 0.4465], ["Mg", 0.7242, 0.4979, 0.3506], ["O", 0.6196, 0.64, 0.3257], ["O", 0.2279, 0.0332, 0.2365], ["O", 0.5544, 0.4311, 0.0345], ["O", 0.8732, 0.9679, 0.7257], ["O", 0.1211, 0.4434, 0.4375], ["O", 0.4476, 0.2173, 0.0143], ["O", 0.8055, 0.6393, 0.4091]]}, "structure_after_r2scan": {"lattice_angstrom": [[12.605, 0.48, -0.185], [0.48, 11.58, -0.251], [-0.185, -0.251, 12.065]], "sites_fractional": [["O", 0.1503, 0.3743, 0.9662], ["Nb", 0.7255, 0.1033, 0.171], ["Nb", 0.9623, 0.8856, 0.1824], ["Nb", 0.9293, 0.6382, 0.9628], ["O", 0.5743, 0.8218, 0.9594], ["O", 0.85, 0.393, 0.4457], ["O", 0.2737, 0.8662, 0.3729], ["Nb", 0.4875, 0.0355, 0.7231], ["Nb", 0.4242, 0.4045, 0.9482], ["O", 0.6505, 0.1414, 0.5041], ["O", 0.5136, 0.0359, 0.8882], ["O", 0.722, 0.8359, 0.8216], ["Nb", 0.9685, 0.4179, 0.5333], ["Nb", 0.8274, 0.4132, 0.7975], ["O", 0.9266, 0.3824, 0.6704], ["O", 0.5257, 0.4286, 0.8141], ["O", 0.3369, 0.356, 0.8081], ["O", 0.3472, 0.0941, 0.7959], ["Nb", 0.7244, 0.2717, 0.4884], ["O", 0.8455, 0.1568, 0.4492], ["Nb", 0.5683, 0.0235, 0.4222], ["Mg", 0.4847, 0.6846, 0.327], ["O", 0.4933, 0.7515, 0.4783], ["O", 0.4911, 0.3992, 0.569], ["O", 0.4361, 0.178, 0.6424], ["O", 0.6762, 0.8879, 0.395], ["O", 0.9627, 0.5795, 0.543], ["O", 0.4261, 0.976, 0.0956], ["O", 0.0744, 0.9664, 0.5011], ["Nb", 0.6617, 0.9672, 0.8938], ["O", 0.5345, 0.6247, 0.6648], ["O", 0.043, 0.2461, 0.5117], ["Nb", 0.977, 0.1063, 0.5088], ["O", 0.6947, 0.3493, 0.6268], ["O", 0.4661, 0.167, 0.4218], ["O", 0.0034, 0.5379, 0.0662], ["O", 0.098, 0.6927, 0.3973], ["Nb", 0.1202, 0.2191, 0.9453], ["O", 0.656, 0.3576, 0.3857], ["O", 0.8508, 0.2007, 0.2084], ["O", 0.9405, 0.1066, 0.6544], ["O", 0.7203, 0.5235, 0.7465], ["Nb", 0.7355, 0.7601, 0.314], ["O", 0.6371, 0.036, 0.7453], ["O", 0.6989, 0.7682, 0.6121], ["O", 0.9589, 0.7847, 0.0635], ["Nb", 0.2157, 0.7062, 0.2866], ["O", 0.6701, 0.238, 0.0904], ["O", 0.2648, 0.2856, 0.5813], ["Mg", 0.3878, 0.097, 0.9754], ["O", 0.4819, 0.7781, 0.191], ["O", 0.1175, 0.6342, 0.928], ["Nb", 0.2873, 0.2339, 0.7316], ["O", 0.2325, 0.1352, 0.996], ["O", 0.2133, 0.1226, 0.4349], ["O", 0.0113, 0.0235, 0.1217], ["O", 0.5337, 0.9681, 0.5597], ["O", 0.1757, 0.5984, 0.1782], ["O", 0.6432, 0.0949, 0.2872], ["Nb", 0.5628, 0.8635, 0.1011], ["O", 0.9321, 0.4848, 0.8676], ["O", 0.8319, 0.2434, 0.8008], ["O", 0.0213, 0.2433, 0.0659], ["O", 0.0146, 0.1035, 0.8865], ["O", 0.465, 0.8753, 0.718], ["Nb", 0.8311, 0.7962, 0.7071], ["Nb", 0.5498, 0.7786, 0.6108], ["Nb", 0.8915, 0.0935, 0.8092], ["Nb", 0.6818, 0.3955, 0.0665], ["O", 0.0987, 0.2702, 0.28], ["O", 0.2741, 0.796, 0.1691], ["Nb", 0.4083, 0.283, 0.5109], ["O", 0.7859, 0.0488, 0.9155], ["O", 0.0926, 0.8622, 0.2658], ["Nb", 0.1753, 0.2896, 0.412], ["O", 0.7456, 0.4607, 0.1841], ["Nb", 0.1617, 0.9831, 0.3758], ["O", 0.9067, 0.6987, 0.798], ["O", 0.7989, 0.6384, 0.9979], ["O", 0.1517, 0.2265, 0.783], ["Nb", 0.9954, 0.1706, 0.1968], ["O", 0.0195, 0.0765, 0.3335], ["O", 0.696, 0.796, 0.17], ["Nb", 0.1528, 0.5317, 0.0279], ["O", 0.896, 0.8052, 0.3119], ["O", 0.8259, 0.9761, 0.1883], ["O", 0.3386, 0.6367, 0.3346], ["O", 0.9068, 0.8028, 0.5593], ["O", 0.3132, 0.3376, 0.3912], ["O", 0.6458, 0.0017, 0.0656], ["Nb", 0.5835, 0.4708, 0.6889], ["O", 0.4639, 0.9618, 0.3263], ["O", 0.7532, 0.3989, 0.9364], ["O", 0.3161, 0.5, 0.0066], ["Nb", 0.3479, 0.9226, 0.2171], ["Nb", 0.9565, 0.706, 0.4433], ["Mg", 0.7436, 0.4923, 0.3434], ["O", 0.6421, 0.6446, 0.3309], ["O", 0.2355, 0.0311, 0.2328], ["O", 0.5417, 0.4588, 0.0405], ["O", 0.8825, 0.9345, 0.7475], ["O", 0.1073, 0.4297, 0.4648], ["O", 0.424, 0.2624, 0.9969], ["O", 0.8362, 0.629, 0.3764]]}, "run_times": ["r²SCAN and HSE06 on the channel's crystal in our DFT code (4 atoms): 11 s on 16 vCPUs (Intel Xeon).", "melt and quench of the insulator on the channel with PET-MAD, 10 runs (281 atoms): 823 to 2,126 s each on 16 vCPUs (AMD EPYC, Intel Xeon).", "r²SCAN relaxation of the stack in our DFT code, 10 runs (371 atoms): 437 to 1,902 s each on 16 vCPUs (AMD EPYC, Intel Xeon).", "melt, quench and vibrations of the glass with PET-MAD, on its energy's gradient, 6 runs (104 atoms): 2,005 to 3,654 s each on 4 vCPUs (AMD EPYC, Intel Xeon).", "r²SCAN relaxation of the glass in our DFT code, 6 runs (104 atoms): 171 to 1,879 s each on 16 vCPUs (AMD EPYC, Intel Xeon).", "levels of the glass in our DFT code, once with HSE06 and twice with dielectric-dependent PBE0, 6 runs (104 atoms): 229 to 874 s each on 16 vCPUs (AMD EPYC, Intel Xeon)."]}